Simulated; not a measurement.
{"formula": "Sc3OS", "space_group": "Cmcm", "property": "plasma frequency and Fermi velocity", "method": {"name": "r²SCAN", "program": "The DFT code and BoltzTraP2 26.3.1", "known_error": "In our tests on 28 metals, its plasma frequencies missed the measured ones by 13% in the median and were mostly too high, most of all in the magnets Fe and FeSn, at 1.7 and 2.6 times the measured."}, "notes": ["BoltzTraP2 interpolated the bands from 239 irreducible k-points. The sums over the Fermi surface are at 300 K, without spin–orbit coupling. The plasma frequency is Drude's, unscreened. All electrons are taken to have one mean free path λ, which isn't calculated. Correlations that make electrons heavier are left out."], "values": {"plasma_frequency_eV": 2.9, "rms_fermi_velocity_1e5_m_per_s": 3.58, "resistivity_times_mean_free_path_1e-16_ohm_m2": 22.1, "lowest_plasma_frequency_eV": 2.45, "highest_plasma_frequency_eV": 3.42, "resistivity_times_mean_free_path_along_best_axis_1e-16_ohm_m2": 15.9, "resistivity_times_mean_free_path_along_worst_axis_1e-16_ohm_m2": 29.5}, "structure": {"cell": {"a": 3.329, "b": 19.465, "c": 5.064}, "sites": [["Sc", "4c", 0, 0.0415, 0.25], ["Sc", "4c", 0, 0.1941, 0.25], ["Sc", "4c", 0, 0.3977, 0.25], ["O", "4c", 0, 0.6204, 0.25], ["S", "4c", 0, 0.7962, 0.25]], "relaxed_in": "r²SCAN", "starting_structure": "a calculated one from the Alexandria database"}, "ground_state": {"method": "r²SCAN", "program": "dft", "energy_above_hull_meV_per_atom": 77, "magnetic_order": "none"}, "notes_on_the_results": {"notes": ["The plasma frequency is 3.42 eV along a, 2.73 along b and 2.45 along c, with a root mean square of 2.90. On their own k-mesh, these sums have 0.41 states per eV and atom at the Fermi level.", "The resistivity times λ is 15.9 × 10⁻¹⁶ Ω m² along a, 25.7 along b and 29.5 along c, with a harmonic mean of 22.1."]}, "run_times": {"this_property": ["r²SCAN single point with band energies, 3 runs (10 atoms, 336 k-points): from 10 s (bands at 96 k-points) to 14 s (bands at 320 k-points) on 16 vCPUs (AMD EPYC), summing to 35 s.", "BoltzTraP2, band interpolation and Boltzmann transport, 2 runs (10 atoms, 5 bands): 3 s (96 irreducible k-points) and 3 s (239 irreducible k-points) on 4 vCPUs (AMD EPYC).", "Together these used 9.7 vCPU-minutes."]}}